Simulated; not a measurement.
{"formula": "Li4Ni3Ti3Sn2O16", "space_group": "P1", "property": "electric field gradients and quadrupole couplings", "method": {"name": "r²SCAN+U (U = 2.4 eV on Ni and 1.4 eV on Ti)", "program": "our DFT code", "known_error": "In our tests on 74 crystals, none a known magnet or with a U, 83 quadrupole couplings lay typically 10% from the measured ones, but small ones can be far off, and in four salts with nearly degenerate d orbitals Fe's Mössbauer splittings were mostly 1.6 to 3 times too large."}, "notes": ["The gradients are for atoms at rest. Vzz is the tensor's principal value of largest size. A coupling is the size of eQVzz/h, for the isotope's tabulated quadrupole moment Q (Stone, IAEA, INDC(NDS)-0833, 2021). A site's number counts its element's sites in the structure's order.", "Spin–orbit coupling is left out, which can move the gradients at and beside Sn. In our tests it moved some heavy elements' by next to nothing, and Bi's in Bi₂Se₃ by over half.", "The gradients are those of the magnetic state, whose order, uneven filling of the orbitals or slight distortion can give a site a gradient or an asymmetry that the structure's symmetry forbids. Where it makes a site's atoms differ, the largest is given. An NQR line leaves out the hyperfine field of that order, which would split it.", "The remaining notes are on the crystal's structure and ground state.", "In our tests on oxides of divalent Mn or Ni, the gap in r²SCAN with a U was mostly too narrow, by up to 1.8 eV.", "r²SCAN+U can choose the wrong magnetic order, or give one to a crystal that really has none."], "caution": "Some of these results are doubtful; see the notes after them.", "structure": {"cell": {"a": 5.855, "b": 5.893, "c": 9.626, "alpha": 89.74, "beta": 89.64, "gamma": 60.19}, "sites": [["Li", "1a", 0, 0, 0], ["Li", "1a", 0.0067, 0.9998, 0.4978], ["Li", "1a", 0.3286, 0.3307, 0.9055], ["Li", "1a", 0.6584, 0.6718, 0.3985], ["Ni", "1a", 0.1647, 0.1696, 0.217], ["Ni", "1a", 0.1626, 0.6615, 0.2206], ["Ni", "1a", 0.3336, 0.8339, 0.7185], ["Ti", "1a", 0.6552, 0.1675, 0.2201], ["Ti", "1a", 0.8149, 0.3442, 0.7217], ["Ti", "1a", 0.8211, 0.8343, 0.7199], ["Sn", "1a", 0.3121, 0.3433, 0.4935], ["Sn", "1a", 0.6525, 0.6723, 0.9997], ["O", "1a", 0.0289, 0.4821, 0.3333], ["O", "1a", 0.1408, 0.177, 0.6046], ["O", "1a", 0.141, 0.6838, 0.602], ["O", "1a", 0.3072, 0.8452, 0.1098], ["O", "1a", 0.3361, 0.3087, 0.1116], ["O", "1a", 0.4617, 0.4978, 0.3379], ["O", "1a", 0.4979, 0.0362, 0.3506], ["O", "1a", 0.5189, 0.5097, 0.8477], ["O", "1a", 0.5245, 0.966, 0.8499], ["O", "1a", 0.6599, 0.1719, 0.6077], ["O", "1a", 0.6801, 0.6598, 0.6086], ["O", "1a", 0.8148, 0.3266, 0.1016], ["O", "1a", 0.8417, 0.8333, 0.111], ["O", "1a", 0.9593, 0.5207, 0.8408], ["O", "1a", 0.9795, 0.0101, 0.8139], ["O", "1a", 0.991, 0.0269, 0.3135]], "relaxed_in": "r²SCAN+U (U = 2.4 eV on Ni and 1.4 eV on Ti)", "starting_structure": "a calculated one from the Materials Project"}, "values": {"sites": {"Li1": {"Vzz_1e21_V_per_m2": -0.118, "asymmetry": 0.4, "isotope": "7Li", "quadrupole_coupling_size_MHz": 0.114, "highest_NQR_line_MHz": 0.059}, "Li2": {"Vzz_1e21_V_per_m2": 0.138, "asymmetry": 0.85, "isotope": "7Li", "quadrupole_coupling_size_MHz": 0.133, "highest_NQR_line_MHz": 0.074}, "Li3": {"Vzz_1e21_V_per_m2": 0.047, "asymmetry": 0.91, "isotope": "7Li", "quadrupole_coupling_size_MHz": 0.046, "highest_NQR_line_MHz": 0.026}, "Li4": {"Vzz_1e21_V_per_m2": 0.058, "asymmetry": 0.36, "isotope": "7Li", "quadrupole_coupling_size_MHz": 0.056, "highest_NQR_line_MHz": 0.029}, "Ni1": {"Vzz_1e21_V_per_m2": 4.0, "asymmetry": 0.94, "isotope": "61Ni", "quadrupole_coupling_size_MHz": 15.7, "highest_NQR_line_MHz": 8.92}, "Ni2": {"Vzz_1e21_V_per_m2": -6.11, "asymmetry": 0.82, "isotope": "61Ni", "quadrupole_coupling_size_MHz": 23.9, "highest_NQR_line_MHz": 13.3}, "Ni3": {"Vzz_1e21_V_per_m2": -1.34, "asymmetry": 0.49, "isotope": "61Ni", "quadrupole_coupling_size_MHz": 5.27, "highest_NQR_line_MHz": 2.74}, "Ti1": {"Vzz_1e21_V_per_m2": 4.65, "asymmetry": 0.82, "Vzz_axis": "at 88° to its shortest bond (to O)", "isotope": "49Ti", "quadrupole_coupling_size_MHz": 27.7, "highest_NQR_line_MHz": 5.52}, "Ti2": {"Vzz_1e21_V_per_m2": 3.49, "asymmetry": 0.53, "Vzz_axis": "at 79° to its shortest bond (to O)", "isotope": "49Ti", "quadrupole_coupling_size_MHz": 20.9, "highest_NQR_line_MHz": 4.34}, "Ti3": {"Vzz_1e21_V_per_m2": 4.0, "asymmetry": 0.52, "Vzz_axis": "at 82° to its shortest bond (to O)", "isotope": "49Ti", "quadrupole_coupling_size_MHz": 23.9, "highest_NQR_line_MHz": 4.98}, "Sn1": {"Vzz_1e21_V_per_m2": 5.26, "asymmetry": 0.7}, "Sn2": {"Vzz_1e21_V_per_m2": -5.75, "asymmetry": 0.44}, "O1": {"Vzz_1e21_V_per_m2": -6.85, "asymmetry": 0.46, "isotope": "17O", "quadrupole_coupling_size_MHz": 4.24, "highest_NQR_line_MHz": 1.23}, "O2": {"Vzz_1e21_V_per_m2": 6.32, "asymmetry": 0.52, "isotope": "17O", "quadrupole_coupling_size_MHz": 3.91, "highest_NQR_line_MHz": 1.12}, "O3": {"Vzz_1e21_V_per_m2": 6.24, "asymmetry": 0.44, "isotope": "17O", "quadrupole_coupling_size_MHz": 3.87, "highest_NQR_line_MHz": 1.12}, "O4": {"Vzz_1e21_V_per_m2": -10.3, "asymmetry": 0.21, "isotope": "17O", "quadrupole_coupling_size_MHz": 6.36, "highest_NQR_line_MHz": 1.89}, "O5": {"Vzz_1e21_V_per_m2": 7.21, "asymmetry": 0.68, "isotope": "17O", "quadrupole_coupling_size_MHz": 4.46, "highest_NQR_line_MHz": 1.24}, "O6": {"Vzz_1e21_V_per_m2": 8.47, "asymmetry": 0.55, "isotope": "17O", "quadrupole_coupling_size_MHz": 5.24, "highest_NQR_line_MHz": 1.49}, "O7": {"Vzz_1e21_V_per_m2": -3.67, "asymmetry": 0.84, "isotope": "17O", "quadrupole_coupling_size_MHz": 2.27, "highest_NQR_line_MHz": 0.617}, "O8": {"Vzz_1e21_V_per_m2": 3.57, "asymmetry": 0.7, "isotope": "17O", "quadrupole_coupling_size_MHz": 2.21, "highest_NQR_line_MHz": 0.615}, "O9": {"Vzz_1e21_V_per_m2": 4.65, "asymmetry": 0.57, "isotope": "17O", "quadrupole_coupling_size_MHz": 2.88, "highest_NQR_line_MHz": 0.817}, "O10": {"Vzz_1e21_V_per_m2": 5.21, "asymmetry": 0.49, "isotope": "17O", "quadrupole_coupling_size_MHz": 3.23, "highest_NQR_line_MHz": 0.928}, "O11": {"Vzz_1e21_V_per_m2": 1.38, "asymmetry": 0.59, "isotope": "17O", "quadrupole_coupling_size_MHz": 0.857, "highest_NQR_line_MHz": 0.243}, "O12": {"Vzz_1e21_V_per_m2": 6.31, "asymmetry": 0.68, "isotope": "17O", "quadrupole_coupling_size_MHz": 3.9, "highest_NQR_line_MHz": 1.09}, "O13": {"Vzz_1e21_V_per_m2": 7.92, "asymmetry": 0.89, "isotope": "17O", "quadrupole_coupling_size_MHz": 4.9, "highest_NQR_line_MHz": 1.32}, "O14": {"Vzz_1e21_V_per_m2": 2.45, "asymmetry": 0.96, "isotope": "17O", "quadrupole_coupling_size_MHz": 1.51, "highest_NQR_line_MHz": 0.403}, "O15": {"Vzz_1e21_V_per_m2": 1.18, "asymmetry": 0.91, "isotope": "17O", "quadrupole_coupling_size_MHz": 0.729, "highest_NQR_line_MHz": 0.196}, "O16": {"Vzz_1e21_V_per_m2": 7.92, "asymmetry": 0.57, "isotope": "17O", "quadrupole_coupling_size_MHz": 4.9, "highest_NQR_line_MHz": 1.39}}}, "ground_state": {"method": "r²SCAN+U", "program": "our DFT code", "energy_above_hull_meV_per_atom": 32, "magnetic_order": "ferromagnetic", "kind_of_order_is_decided_in_this_method": false}, "notes_on_the_results": {"notes": ["The gradient at Ni1, Ni2 and Ni3 is less sure than the known error says. In our repeats of gradients over 0.3 × 10²¹ V/m² that passed our other checks, our DFT code's and VASP's sizes differed by over a quarter at 17 of 48 sites of Ni and 12 of 44 of Ir, against 4% of all others.", "Where the asymmetry is near 1, Vzz's sign and axis say little.", "The remaining notes are on the crystal's structure and ground state.", "The magnetic order is undecided, since the lowest states are too close to rank with confidence.", "The electrons with a U may settle in several states, and this is the lowest that a search found in this cell."]}, "run_times": {"this_property": ["Our DFT code, r²SCAN+U single point with electric field gradients (28 atoms, 168 k-points, spin-polarised): 4.2 min on 16 vCPUs (Intel Xeon)."]}}